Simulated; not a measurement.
{"material": "PdSn on InGaAs₂(001)", "family": "metallic compounds on III–V and II–VI semiconductors", "design": {"semiconductor": "InGaAs2", "face": "(001)", "contact": "PdSn"}, "name": "PdSn on InGaAs₂(001)", "semiconductor": "InGaAs2", "semiconductor_face": "(001)", "contact": "PdSn", "contact_structure": "relaxed from COD 9008938", "contact_space_group": "Pnma", "spin": "none, so any magnetic order is left out", "terminating_element": null, "segregated_element": null, "method": "Periodic cells of alternating semiconductor and contact, each with two interfaces and its own orientation of the contact, which takes the strain. The learned potential PET-MAD chose each cell's endings and arrangement. Our DFT code then relaxed all but the semiconductor's middle in r²SCAN (PAW, 480 eV). A barrier joins r²SCAN's Fermi level to the bulk's HSE06 band edges through the electrostatic potential in that middle, with spin–orbit coupling in the valence edge. It and the interface energy are means of the cell's two interfaces. The interface energy is against the bulk semiconductor and the strained contact, whose strain energy is the learned potential's, at the chemical potentials given, which are in the middle of any range that is left free, and against the pure element for any added atoms. That with no reservoir has each cell at the potentials that favour it least, of those that the two crystals allow with the difference between the two mixed elements held as given. A relaxation has settled once its forces are under 0.12 eV/Å and the next step promises under 0.03 eV, or once they are under 0.35 eV/Å and two steps have gained under 0.03 eV.", "check_against_measurements": {"summary": "This method failed its comparison with measurements on such contacts. Against 47 published barriers of cleanly laid contacts on III–V crystals, nearly all pure metals and two on an antimony-covered face, it was 0.30 eV off (root mean square), and 0.19 eV too low on average. The difference between two contacts on one crystal was 0.22 eV off, which is worse than the 0.17 eV of predicting none, though the difference between two semiconductors under one metal did beat that. These compounds, the ordered alloys and interface energies are unchecked. So these values are this method's, and aren't known to be a real contact's.", "properties": {}}, "notes": ["arsenic's chemical potential is against its layers as r²SCAN relaxed them, which lie much further apart than in grey arsenic", "every interface is clean and at 0 K; the search lets the outer 3 to 4 Å of each crystal mix, which for a reactive metal can take up most or all of the contact, as that may be only 11 Å thick", "the search is short and can miss the lowest arrangement, and the barriers have no image lowering or band bending", "the k-mesh is shifted to leave out the zone's centre, so states at a band's very edge aren't sampled; a negative barrier means that the Fermi level lies in the band, and its size is rough", "VASP supplied the band edges' small steps from the k-mesh to the true extrema, and the spin–orbit shift", "the two mixed elements' chemical potentials differ as the energies of formation of InAs and GaAs do, or as nearly as the contact allows", "InGaAs₂ is an ordered crystal, which stands for the alloy with equal parts"], "caution": "Some of these results are doubtful; see the notes after them.", "electron_barrier_eV": 0.05, "hole_barrier_eV": 0.47, "hse06_band_gap_eV": 0.52, "interface_energy_J_per_m2": 0.8, "interface_energy_with_no_reservoir_J_per_m2": 1.21, "values_are": "means over the cells", "cells_without_a_result": 0, "barrier_standard_error_eV": 0.08, "barrier_standard_error_is": "from the 0.14 eV by which such a contact's cells usually scatter", "chemical_potentials_against_the_elements_eV": {"In": -0.36, "Ga": -0.49, "As": -0.36, "Pd": -0.57, "Sn": -0.57}, "cells": [{"contact_face": "(001)", "contact_strains_percent": [5.8, 1.6], "area_angstrom2": 103.5, "formula": "As48Ga24In31Pd48Sn45", "electron_barrier_eV": 0.01, "hole_barrier_eV": 0.51, "interface_energy_J_per_m2": 0.77, "rough_electron_barriers_at_the_semiconductors_upper_and_lower_faces_from_the_field_in_its_middle_eV": [-0.07, 0.08], "k_mesh": [4, 2, 1], "largest_force_eV_per_angstrom": 0.091, "relaxation_settled": true, "thickest_mixed_layer_angstrom": 1.8, "contact_atoms": 93, "contact_atoms_over_3.6_angstrom_from_the_semiconductors": 60, "structure_from_the_learned_potential": {"lattice_angstrom": [[8.308, 0.0, 0.0], [0.0, 12.462, 0.0], [2.037, -0.631, 43.433]], "species": ["Sn", "Sn", "Sn", "Sn", "Sn", "Sn", "Sn", "Sn", "Pd", "Pd", "Pd", "Pd", "Sn", "Pd", "In", "Pd", "Pd", "Sn", "In", "Pd", "In", "In", "In", "In", "In", "As", "As", "As", "As", "As", "As", "Ga", "Ga", "Ga", "Ga", "Ga", "Ga", "As", "As", "As", "As", "As", "As", "In", "In", "In", "In", "In", "In", "As", "As", "As", "As", "As", "As", "Ga", "Ga", "Ga", "Ga", "Ga", "Ga", "As", "As", "As", "As", "As", "As", "In", "In", "In", "In", "In", "In", "As", "As", "As", "As", "As", "As", "Ga", "Ga", "Ga", "Ga", "Ga", "Ga", "As", "As", "As", "As", "As", "As", "In", "In", "In", "In", "In", "In", "As", "As", "As", "As", "As", "As", "Ga", "Ga", "Ga", "Ga", "Ga", "Ga", "As", "As", "As", "As", "As", "As", "In", "In", "In", "In", "In", "Sn", "Sn", "Sn", "In", "Pd", "Pd", "Pd", "Pd", "Pd", "Pd", "Pd", "Pd", "Sn", "Sn", "Sn", "Sn", "Sn", "Sn", "Pd", "Pd", "Pd", "Pd", "Sn", "Sn", "Pd", "Pd", "Pd", "Pd", "Sn", "Sn", "Sn", "Sn", "Sn", "Sn", "Sn", "Sn", "Pd", "Pd", "Pd", "Pd", "Pd", "Pd", "Pd", "Pd", "Sn", "Sn", "Sn", "Sn", "Sn", "Sn", "Sn", "Sn", "Pd", "Pd", "Pd", "Pd", "Pd", "Pd", "Pd", "Pd", "Sn", "Sn", "Sn", "Sn", "Sn", "Sn", "Sn", "Sn", "Pd", "Pd", "Pd", "Pd", "Pd", "Pd", "Pd", "Pd"], "cartesian_positions_angstrom": [[6.256, 2.035, -14.597], [2.088, 1.983, -14.568], [2.096, 8.285, -14.608], [6.237, 8.228, -14.571], [8.238, 11.963, -13.247], [4.24, 12.016, -13.226], [4.055, 5.836, -13.092], [0.101, 5.891, -13.085], [6.249, 4.158, -12.659], [2.119, 10.272, -12.731], [6.211, 10.238, -12.702], [2.009, 3.818, -12.408], [8.11, 2.308, -11.96], [2.072, 0.73, -12.071], [4.315, 2.384, -11.948], [2.108, 7.415, -12.068], [6.214, 7.202, -12.07], [4.215, 8.966, -11.409], [8.269, 8.952, -11.432], [6.255, 2.241, -10.133], [6.226, 11.823, -10.352], [2.068, 5.472, -10.185], [6.223, 5.158, -10.138], [2.064, 11.314, -10.15], [2.085, 2.292, -9.83], [4.231, 10.462, -8.834], [8.209, 10.484, -8.828], [8.274, 6.144, -8.726], [4.172, 6.132, -8.719], [4.361, 2.146, -8.569], [8.136, 2.138, -8.544], [-0.008, 0.008, -7.269], [8.3, 4.203, -7.188], [8.293, 8.339, -7.406], [4.177, 12.488, -7.278], [4.17, 4.194, -7.187], [4.165, 8.327, -7.399], [6.236, -0.018, -5.906], [6.235, 4.169, -5.855], [6.231, 8.315, -5.985], [2.086, 12.454, -5.937], [2.081, 4.153, -5.881], [2.074, 8.316, -6.007], [6.231, 10.385, -4.323], [6.231, 2.077, -4.323], [6.231, 6.231, -4.323], [2.077, 10.385, -4.323], [2.077, 2.077, -4.323], [2.077, 6.231, -4.323], [0.0, 10.385, -2.726], [8.308, 2.077, -2.726], [8.308, 6.231, -2.726], [4.154, 10.385, -2.726], [4.154, 2.077, -2.726], [4.154, 6.231, -2.726], [0.0, 0.0, -1.363], [8.308, 4.154, -1.363], [8.308, 8.308, -1.363], [4.154, 12.462, -1.363], [4.154, 4.154, -1.363], [4.154, 8.308, -1.363], [6.231, 0.0, 0.0], [6.231, 4.154, 0.0], [6.231, 8.308, 0.0], [2.077, 12.462, 0.0], [2.077, 4.154, 0.0], [2.077, 8.308, 0.0], [6.231, 10.385, 1.597], [6.231, 2.077, 1.597], [6.231, 6.231, 1.597], [2.077, 10.385, 1.597], [2.077, 2.077, 1.597], [2.077, 6.231, 1.597], [0.0, 10.385, 3.195], [8.308, 2.077, 3.195], [8.308, 6.231, 3.195], [4.154, 10.385, 3.195], [4.154, 2.077, 3.195], [4.154, 6.231, 3.195], [0.0, 0.0, 4.557], [8.308, 4.154, 4.557], [8.308, 8.308, 4.557], [4.154, 12.462, 4.557], [4.154, 4.154, 4.557], [4.154, 8.308, 4.557], [6.232, -0.014, 5.908], [6.237, 4.126, 5.943], [6.235, 8.337, 5.936], [2.077, 12.447, 5.908], [2.072, 4.126, 5.939], [2.073, 8.34, 5.935], [2.062, 6.239, 7.479], [6.241, 6.239, 7.485], [2.073, 2.024, 7.528], [6.232, 2.022, 7.533], [6.223, 10.419, 7.554], [2.078, 10.419, 7.556], [4.148, 6.242, 9.051], [4.15, 1.986, 9.13], [0.002, 6.252, 9.103], [0.003, 1.948, 9.147], [4.152, 10.452, 9.176], [8.304, 10.471, 9.177], [4.148, 4.13, 10.331], [8.302, 4.088, 10.334], [4.163, 8.311, 10.407], [8.296, 8.371, 10.441], [4.16, 0.012, 10.671], [8.294, 12.443, 10.742], [6.229, 4.05, 11.663], [2.066, 4.042, 11.666], [2.093, 8.413, 11.798], [6.215, 8.406, 11.803], [6.186, -0.007, 12.179], [2.117, 12.429, 12.191], [2.035, 6.18, 13.122], [6.257, 6.181, 13.12], [5.721, 2.28, 13.567], [2.592, 2.281, 13.579], [5.646, 10.232, 13.673], [2.749, 10.221, 13.703], [8.294, 4.6, 14.956], [4.146, 4.582, 15.09], [8.282, 10.729, 15.232], [6.262, 0.118, 15.25], [1.986, 0.13, 15.258], [2.085, 6.251, 15.728], [6.202, 6.259, 15.73], [2.042, 9.367, 16.174], [6.234, 9.341, 16.21], [2.015, 3.189, 16.171], [6.259, 3.194, 16.172], [4.136, 7.713, 16.618], [-0.006, 7.6, 16.694], [8.28, 1.372, 16.538], [4.135, 1.278, 16.534], [6.176, 11.451, 17.829], [2.083, 11.457, 17.835], [8.286, 3.282, 18.458], [8.302, 9.628, 18.447], [4.133, 3.268, 18.378], [4.124, 9.62, 18.464], [6.221, 5.131, 18.141], [2.038, 5.13, 18.14], [8.285, 0.215, 19.128], [8.285, 6.502, 19.326], [4.133, 0.21, 19.185], [4.129, 6.498, 19.263], [6.198, 2.036, 19.693], [6.207, 8.362, 19.706], [2.064, 2.036, 19.692], [2.059, 8.355, 19.719], [8.286, 4.422, 21.034], [8.29, 10.727, 21.004], [4.133, 4.428, 20.99], [4.133, 10.708, 21.031], [6.199, 6.312, 21.492], [6.208, 0.086, 21.529], [2.063, 6.307, 21.498], [2.058, 0.087, 21.53], [6.202, 3.173, 22.289], [6.218, 9.456, 22.288], [2.066, 3.174, 22.288], [2.052, 9.455, 22.296], [8.287, 1.345, 22.806], [8.284, 7.555, 22.748], [4.133, 1.337, 22.814], [4.133, 7.572, 22.764], [6.199, 5.188, 24.071], [6.206, 11.434, 24.104], [2.054, 5.188, 24.073], [2.051, 11.434, 24.106], [8.283, 3.353, 24.609], [8.282, 9.542, 24.542], [4.127, 3.342, 24.612], [4.132, 9.558, 24.572], [8.282, 0.248, 25.366], [8.28, 6.415, 25.36], [4.13, 0.226, 25.385], [4.128, 6.436, 25.36], [6.204, 2.11, 25.891], [6.211, 8.273, 25.824], [2.048, 2.11, 25.9], [2.044, 8.269, 25.811], [8.286, 4.449, 27.224], [8.279, 10.667, 27.093], [4.125, 4.453, 27.188], [4.134, 10.68, 27.155], [6.193, 6.284, 27.676], [6.234, 0.066, 27.626], [2.061, 6.294, 27.68], [2.034, 0.05, 27.62], [6.174, 3.215, 28.552], [6.225, 9.417, 28.378], [2.084, 3.234, 28.563], [2.029, 9.395, 28.357]]}, "structure_relaxed_in_r2scan": {"lattice_angstrom": [[8.308, 0.0, 0.0], [0.0, 12.462, 0.0], [2.05, -0.56, 43.446]], "species": ["Sn", "Sn", "Sn", "Sn", "Sn", "Sn", "Sn", "Sn", "Pd", "Pd", "Pd", "Pd", "Sn", "Pd", "In", "Pd", "Pd", "Sn", "In", "Pd", "In", "In", "In", "In", "In", "As", "As", "As", "As", "As", "As", "Ga", "Ga", "Ga", "Ga", "Ga", "Ga", "As", "As", "As", "As", "As", "As", "In", "In", "In", "In", "In", "In", "As", "As", "As", "As", "As", "As", "Ga", "Ga", "Ga", "Ga", "Ga", "Ga", "As", "As", "As", "As", "As", "As", "In", "In", "In", "In", "In", "In", "As", "As", "As", "As", "As", "As", "Ga", "Ga", "Ga", "Ga", "Ga", "Ga", "As", "As", "As", "As", "As", "As", "In", "In", "In", "In", "In", "In", "As", "As", "As", "As", "As", "As", "Ga", "Ga", "Ga", "Ga", "Ga", "Ga", "As", "As", "As", "As", "As", "As", "In", "In", "In", "In", "In", "Sn", "Sn", "Sn", "In", "Pd", "Pd", "Pd", "Pd", "Pd", "Pd", "Pd", "Pd", "Sn", "Sn", "Sn", "Sn", "Sn", "Sn", "Pd", "Pd", "Pd", "Pd", "Sn", "Sn", "Pd", "Pd", "Pd", "Pd", "Sn", "Sn", "Sn", "Sn", "Sn", "Sn", "Sn", "Sn", "Pd", "Pd", "Pd", "Pd", "Pd", "Pd", "Pd", "Pd", "Sn", "Sn", "Sn", "Sn", "Sn", "Sn", "Sn", "Sn", "Pd", "Pd", "Pd", "Pd", "Pd", "Pd", "Pd", "Pd", "Sn", "Sn", "Sn", "Sn", "Sn", "Sn", "Sn", "Sn", "Pd", "Pd", "Pd", "Pd", "Pd", "Pd", "Pd", "Pd"], "cartesian_positions_angstrom": [[6.251, 1.908, -14.568], [2.08, 1.9, -14.605], [2.096, 8.214, -14.656], [6.225, 8.164, -14.62], [8.225, 11.933, -13.284], [4.246, 11.987, -13.268], [4.066, 5.764, -13.155], [0.096, 5.807, -13.131], [6.257, 4.072, -12.683], [2.121, 10.207, -12.781], [6.208, 10.175, -12.761], [2.003, 3.732, -12.422], [8.091, 2.23, -11.938], [2.065, 0.675, -12.109], [4.323, 2.315, -11.925], [2.108, 7.333, -12.099], [6.219, 7.128, -12.109], [4.202, 8.943, -11.512], [8.278, 8.928, -11.554], [6.251, 2.222, -10.105], [6.217, 11.849, -10.405], [2.073, 5.356, -10.199], [6.229, 5.063, -10.134], [2.073, 11.282, -10.16], [2.084, 2.182, -9.832], [4.266, 10.48, -8.832], [8.181, 10.464, -8.854], [8.28, 6.13, -8.742], [4.176, 6.125, -8.741], [4.344, 2.146, -8.534], [8.147, 2.146, -8.514], [-0.014, -0.004, -7.284], [8.308, 4.209, -7.185], [8.291, 8.321, -7.425], [4.174, 12.473, -7.274], [4.166, 4.204, -7.189], [4.165, 8.322, -7.423], [6.236, -0.014, -5.899], [6.235, 4.17, -5.854], [6.229, 8.313, -5.994], [2.077, 12.46, -5.931], [2.083, 4.159, -5.873], [2.074, 8.315, -6.017], [6.231, 10.385, -4.323], [6.231, 2.077, -4.323], [6.231, 6.231, -4.323], [2.077, 10.385, -4.323], [2.077, 2.077, -4.323], [2.077, 6.231, -4.323], [0.0, 10.385, -2.726], [8.308, 2.077, -2.726], [8.308, 6.231, -2.726], [4.154, 10.385, -2.726], [4.154, 2.077, -2.726], [4.154, 6.231, -2.726], [0.0, 0.0, -1.363], [8.308, 4.154, -1.363], [8.308, 8.308, -1.363], [4.154, 12.462, -1.363], [4.154, 4.154, -1.363], [4.154, 8.308, -1.363], [6.231, 0.0, 0.0], [6.231, 4.154, 0.0], [6.231, 8.308, 0.0], [2.077, 12.462, 0.0], [2.077, 4.154, 0.0], [2.077, 8.308, 0.0], [6.231, 10.385, 1.597], [6.231, 2.077, 1.597], [6.231, 6.231, 1.597], [2.077, 10.385, 1.597], [2.077, 2.077, 1.597], [2.077, 6.231, 1.597], [0.0, 10.385, 3.195], [8.308, 2.077, 3.195], [8.308, 6.231, 3.195], [4.154, 10.385, 3.195], [4.154, 2.077, 3.195], [4.154, 6.231, 3.195], [0.0, 0.0, 4.557], [8.308, 4.154, 4.557], [8.308, 8.308, 4.557], [4.154, 12.462, 4.557], [4.154, 4.154, 4.557], [4.154, 8.308, 4.557], [6.232, -0.002, 5.904], [6.237, 4.138, 5.94], [6.232, 8.351, 5.932], [2.075, 12.46, 5.903], [2.07, 4.139, 5.936], [2.075, 8.353, 5.932], [2.062, 6.254, 7.482], [6.242, 6.254, 7.488], [2.058, 2.038, 7.527], [6.246, 2.035, 7.534], [6.218, 10.435, 7.557], [2.086, 10.435, 7.559], [4.148, 6.256, 9.054], [4.148, 2.009, 9.104], [0.001, 6.28, 9.098], [0.002, 1.972, 9.164], [4.152, 10.494, 9.181], [8.305, 10.493, 9.162], [4.152, 4.132, 10.33], [8.304, 4.129, 10.348], [4.16, 8.342, 10.397], [8.29, 8.395, 10.436], [4.161, 0.074, 10.685], [8.294, 12.447, 10.745], [6.22, 4.116, 11.661], [2.081, 4.103, 11.66], [2.09, 8.445, 11.774], [6.206, 8.452, 11.781], [6.198, 0.014, 12.163], [2.107, 12.452, 12.174], [2.062, 6.246, 13.168], [6.225, 6.258, 13.163], [6.28, 2.32, 13.606], [2.007, 2.318, 13.622], [5.633, 10.253, 13.702], [2.732, 10.232, 13.72], [8.292, 4.538, 15.002], [4.139, 4.508, 15.045], [8.289, 10.68, 15.194], [6.322, 0.12, 15.302], [1.954, 0.12, 15.294], [2.078, 6.19, 15.763], [6.195, 6.183, 15.758], [2.01, 9.283, 16.203], [6.261, 9.287, 16.229], [2.074, 3.166, 16.224], [6.201, 3.154, 16.214], [4.142, 7.658, 16.622], [-0.022, 7.541, 16.724], [8.295, 1.372, 16.613], [4.136, 1.226, 16.517], [6.176, 11.399, 17.854], [2.094, 11.395, 17.854], [8.292, 3.261, 18.51], [8.297, 9.623, 18.444], [4.136, 3.187, 18.428], [4.136, 9.593, 18.458], [6.19, 5.092, 18.163], [2.085, 5.096, 18.168], [8.288, 0.188, 19.153], [8.289, 6.456, 19.332], [4.134, 0.177, 19.175], [4.139, 6.499, 19.318], [6.205, 1.979, 19.725], [6.226, 8.331, 19.725], [2.066, 1.976, 19.728], [2.051, 8.333, 19.729], [8.289, 4.408, 21.054], [8.291, 10.695, 21.004], [4.132, 4.411, 21.003], [4.134, 10.683, 21.02], [6.208, 6.293, 21.548], [6.207, 0.046, 21.577], [2.063, 6.294, 21.544], [2.062, 0.045, 21.584], [6.202, 3.146, 22.289], [6.214, 9.411, 22.293], [2.064, 3.142, 22.291], [2.057, 9.414, 22.298], [8.287, 1.334, 22.807], [8.291, 7.549, 22.756], [4.136, 1.334, 22.807], [4.133, 7.568, 22.778], [6.202, 5.159, 24.072], [6.219, 11.4, 24.109], [2.064, 5.159, 24.068], [2.052, 11.4, 24.116], [8.288, 3.349, 24.633], [8.29, 9.528, 24.569], [4.132, 3.331, 24.641], [4.134, 9.553, 24.62], [8.287, 0.235, 25.354], [8.288, 6.383, 25.34], [4.137, 0.219, 25.34], [4.129, 6.396, 25.347], [6.214, 2.088, 25.888], [6.217, 8.247, 25.842], [2.052, 2.088, 25.899], [2.052, 8.241, 25.832], [8.292, 4.443, 27.226], [8.285, 10.644, 27.086], [4.13, 4.44, 27.204], [4.14, 10.692, 27.163], [6.204, 6.26, 27.679], [6.242, 0.05, 27.603], [2.063, 6.278, 27.707], [2.035, 0.03, 27.592], [6.19, 3.17, 28.549], [6.229, 9.421, 28.392], [2.079, 3.198, 28.557], [2.041, 9.397, 28.369]]}}, {"contact_face": "(101)", "contact_strains_percent": [5.8, -6.7], "area_angstrom2": 69.0, "formula": "As32Ga16In20Pd28Sn26", "electron_barrier_eV": 0.13, "hole_barrier_eV": 0.39, "interface_energy_J_per_m2": 0.73, "k_mesh": [4, 4, 1], "largest_force_eV_per_angstrom": 0.064, "relaxation_settled": true, "thickest_mixed_layer_angstrom": 0.0, "contact_atoms": 54, "contact_atoms_over_3.6_angstrom_from_the_semiconductors": 38, "structure_from_the_learned_potential": {"lattice_angstrom": [[8.308, 0.0, 0.0], [0.0, 8.308, 0.0], [2.056, -1.318, 40.644]], "species": ["Sn", "Sn", "Pd", "Pd", "Sn", "Sn", "Pd", "Pd", "Pd", "Pd", "Pd", "Pd", "Sn", "Sn", "In", "In", "In", "In", "As", "As", "As", "As", "Ga", "Ga", "Ga", "Ga", "As", "As", "As", "As", "In", "In", "In", "In", "As", "As", "As", "As", "Ga", "Ga", "Ga", "Ga", "As", "As", "As", "As", "In", "In", "In", "In", "As", "As", "As", "As", "Ga", "Ga", "Ga", "Ga", "As", "As", "As", "As", "In", "In", "In", "In", "As", "As", "As", "As", "Ga", "Ga", "Ga", "Ga", "As", "As", "As", "As", "In", "In", "In", "In", "Sn", "Sn", "Pd", "Pd", "Pd", "Pd", "Sn", "Sn", "Sn", "Sn", "Pd", "Pd", "Pd", "Pd", "Sn", "Sn", "Pd", "Pd", "Pd", "Pd", "Sn", "Sn", "Sn", "Sn", "Sn", "Sn", "Sn", "Sn", "Pd", "Pd", "Pd", "Pd", "Pd", "Pd", "Pd", "Pd", "Sn", "Sn", "Sn", "Sn"], "cartesian_positions_angstrom": [[8.326, 3.424, -14.674], [4.172, 3.424, -14.674], [6.251, 1.941, -13.584], [2.096, 1.941, -13.585], [8.328, 0.257, -13.587], [4.175, 0.257, -13.586], [8.325, 5.887, -13.559], [4.171, 5.887, -13.559], [8.33, 3.126, -11.99], [4.175, 3.126, -11.99], [6.25, -0.712, -12.265], [2.096, -0.712, -12.267], [2.097, 4.824, -12.026], [6.251, 4.823, -12.026], [2.09, 1.517, -10.64], [6.244, 1.516, -10.64], [2.065, -1.563, -9.821], [6.22, -1.56, -9.821], [8.317, 2.034, -8.926], [4.164, 2.033, -8.926], [-0.01, 6.219, -8.42], [4.146, 6.218, -8.418], [0.003, 0.1, -7.263], [8.311, 4.006, -7.32], [4.158, 0.098, -7.262], [4.155, 4.007, -7.321], [6.234, 8.349, -5.908], [6.233, 4.107, -5.946], [2.08, 0.04, -5.91], [2.079, 4.108, -5.946], [6.231, 6.231, -4.323], [6.231, 2.077, -4.323], [2.077, 6.231, -4.323], [2.077, 2.077, -4.323], [0.0, 6.231, -2.726], [8.308, 2.077, -2.726], [4.154, 6.231, -2.726], [4.154, 2.077, -2.726], [0.0, 0.0, -1.363], [8.308, 4.154, -1.363], [4.154, 0.0, -1.363], [4.154, 4.154, -1.363], [6.231, 8.308, 0.0], [6.231, 4.154, 0.0], [2.077, 0.0, 0.0], [2.077, 4.154, 0.0], [6.231, 6.231, 1.597], [6.231, 2.077, 1.597], [2.077, 6.231, 1.597], [2.077, 2.077, 1.597], [0.0, 6.231, 3.195], [8.308, 2.077, 3.195], [4.154, 6.231, 3.195], [4.154, 2.077, 3.195], [0.0, 0.0, 4.557], [8.308, 4.154, 4.557], [4.154, 0.0, 4.557], [4.154, 4.154, 4.557], [6.232, 8.294, 5.932], [6.231, 4.156, 5.92], [2.078, -0.013, 5.932], [2.077, 4.156, 5.92], [2.073, 2.079, 7.508], [6.228, 2.079, 7.507], [2.074, 6.218, 7.541], [6.229, 6.218, 7.541], [8.304, 2.08, 9.103], [4.152, 2.08, 9.102], [8.306, 6.206, 9.15], [4.152, 6.206, 9.15], [4.15, 8.316, 10.458], [-0.003, 8.316, 10.458], [4.155, 4.12, 10.517], [0.001, 4.12, 10.517], [2.073, 0.096, 11.825], [6.228, 0.096, 11.824], [6.233, 4.048, 11.922], [2.078, 4.049, 11.923], [6.229, 6.272, 13.279], [2.074, 6.272, 13.279], [6.229, 2.031, 13.692], [2.075, 2.031, 13.692], [0.002, 7.546, 15.415], [4.156, 7.546, 15.415], [8.306, 1.819, 15.453], [4.152, 1.819, 15.453], [6.234, 5.944, 15.884], [2.08, 5.944, 15.884], [0.003, 4.311, 16.342], [4.157, 4.311, 16.342], [2.075, 1.882, 17.165], [6.23, 1.882, 17.165], [-0.0, 0.384, 18.21], [4.154, 0.384, 18.21], [2.076, 4.362, 18.284], [6.23, 4.362, 18.284], [6.231, 7.021, 18.312], [2.077, 7.021, 18.312], [4.153, 6.15, 19.894], [8.307, 6.15, 19.894], [2.078, 1.833, 19.917], [6.232, 1.833, 19.917], [4.154, 3.532, 19.906], [8.309, 3.532, 19.906], [4.153, 8.661, 20.949], [8.307, 8.661, 20.949], [2.075, 6.185, 21.654], [6.23, 6.185, 21.654], [2.077, 2.981, 22.519], [6.231, 2.981, 22.519], [4.155, 4.664, 22.616], [0.001, 4.664, 22.616], [2.075, 8.68, 22.731], [6.229, 8.68, 22.731], [4.152, 2.106, 24.192], [8.306, 2.106, 24.192], [2.078, 6.121, 24.362], [6.232, 6.12, 24.362], [4.154, 7.806, 24.444], [8.308, 7.806, 24.444], [4.152, 4.599, 25.353], [8.306, 4.599, 25.353]]}, "structure_relaxed_in_r2scan": {"lattice_angstrom": [[8.308, 0.0, 0.0], [0.0, 8.308, 0.0], [2.062, -1.242, 40.712]], "species": ["Sn", "Sn", "Pd", "Pd", "Sn", "Sn", "Pd", "Pd", "Pd", "Pd", "Pd", "Pd", "Sn", "Sn", "In", "In", "In", "In", "As", "As", "As", "As", "Ga", "Ga", "Ga", "Ga", "As", "As", "As", "As", "In", "In", "In", "In", "As", "As", "As", "As", "Ga", "Ga", "Ga", "Ga", "As", "As", "As", "As", "In", "In", "In", "In", "As", "As", "As", "As", "Ga", "Ga", "Ga", "Ga", "As", "As", "As", "As", "In", "In", "In", "In", "As", "As", "As", "As", "Ga", "Ga", "Ga", "Ga", "As", "As", "As", "As", "In", "In", "In", "In", "Sn", "Sn", "Pd", "Pd", "Pd", "Pd", "Sn", "Sn", "Sn", "Sn", "Pd", "Pd", "Pd", "Pd", "Sn", "Sn", "Pd", "Pd", "Pd", "Pd", "Sn", "Sn", "Sn", "Sn", "Sn", "Sn", "Sn", "Sn", "Pd", "Pd", "Pd", "Pd", "Pd", "Pd", "Pd", "Pd", "Sn", "Sn", "Sn", "Sn"], "cartesian_positions_angstrom": [[8.325, 3.384, -14.735], [4.171, 3.384, -14.735], [6.249, 1.914, -13.64], [2.095, 1.914, -13.64], [8.326, 0.228, -13.598], [4.172, 0.228, -13.598], [8.324, 5.858, -13.633], [4.17, 5.858, -13.633], [8.327, 3.177, -12.052], [4.173, 3.177, -12.052], [6.249, -0.703, -12.254], [2.095, -0.703, -12.254], [2.096, 4.849, -12.061], [6.25, 4.849, -12.062], [2.087, 1.571, -10.663], [6.241, 1.572, -10.663], [2.072, -1.571, -9.83], [6.227, -1.57, -9.83], [8.316, 2.046, -8.915], [4.161, 2.046, -8.915], [-0.004, 6.23, -8.403], [4.151, 6.23, -8.403], [0.002, 0.11, -7.265], [8.31, 4.01, -7.324], [4.156, 0.109, -7.265], [4.156, 4.01, -7.324], [6.233, 8.349, -5.904], [6.233, 4.111, -5.943], [2.079, 0.041, -5.904], [2.079, 4.111, -5.942], [6.231, 6.231, -4.323], [6.231, 2.077, -4.323], [2.077, 6.231, -4.323], [2.077, 2.077, -4.323], [0.0, 6.231, -2.726], [8.308, 2.077, -2.726], [4.154, 6.231, -2.726], [4.154, 2.077, -2.726], [0.0, 0.0, -1.363], [8.308, 4.154, -1.363], [4.154, 0.0, -1.363], [4.154, 4.154, -1.363], [6.231, 8.308, 0.0], [6.231, 4.154, 0.0], [2.077, 0.0, 0.0], [2.077, 4.154, 0.0], [6.231, 6.231, 1.597], [6.231, 2.077, 1.597], [2.077, 6.231, 1.597], [2.077, 2.077, 1.597], [0.0, 6.231, 3.195], [8.308, 2.077, 3.195], [4.154, 6.231, 3.195], [4.154, 2.077, 3.195], [0.0, 0.0, 4.557], [8.308, 4.154, 4.557], [4.154, 0.0, 4.557], [4.154, 4.154, 4.557], [6.231, 8.293, 5.928], [6.231, 4.159, 5.914], [2.077, -0.015, 5.928], [2.077, 4.159, 5.914], [2.076, 2.08, 7.501], [6.23, 2.08, 7.5], [2.076, 6.216, 7.538], [6.23, 6.216, 7.538], [8.307, 2.078, 9.09], [4.154, 2.078, 9.09], [8.308, 6.202, 9.141], [4.153, 6.202, 9.141], [4.153, 8.315, 10.45], [-0.001, 8.315, 10.45], [4.154, 4.114, 10.509], [0.0, 4.114, 10.509], [2.076, 0.116, 11.8], [6.23, 0.116, 11.8], [6.232, 4.023, 11.901], [2.077, 4.023, 11.902], [6.231, 6.268, 13.241], [2.076, 6.268, 13.241], [6.232, 2.019, 13.735], [2.078, 2.019, 13.735], [0.002, 7.545, 15.465], [4.156, 7.546, 15.465], [8.309, 1.822, 15.499], [4.155, 1.822, 15.499], [6.233, 5.925, 15.832], [2.079, 5.925, 15.832], [0.002, 4.304, 16.449], [4.156, 4.304, 16.449], [2.078, 1.907, 17.231], [6.232, 1.907, 17.231], [0.001, 0.378, 18.218], [4.156, 0.378, 18.218], [2.078, 4.387, 18.309], [6.233, 4.387, 18.309], [6.233, 7.026, 18.28], [2.078, 7.026, 18.281], [4.155, 6.147, 19.888], [8.31, 6.147, 19.888], [2.078, 1.839, 19.964], [6.232, 1.839, 19.964], [4.155, 3.533, 19.935], [8.31, 3.533, 19.935], [4.155, 8.635, 20.963], [8.31, 8.635, 20.963], [2.078, 6.193, 21.653], [6.232, 6.193, 21.653], [2.078, 2.97, 22.532], [6.232, 2.97, 22.532], [4.154, 4.661, 22.597], [0.0, 4.661, 22.596], [2.078, 8.659, 22.748], [6.232, 8.659, 22.748], [4.155, 2.133, 24.204], [8.31, 2.133, 24.204], [2.078, 6.147, 24.359], [6.232, 6.147, 24.359], [4.155, 7.836, 24.503], [8.309, 7.836, 24.503], [4.154, 4.607, 25.332], [8.308, 4.607, 25.332]]}}, {"contact_face": "(001)", "contact_strains_percent": [-0.3, -4.2], "area_angstrom2": 69.0, "formula": "As31Ga16In18Pd37Sn30", "electron_barrier_eV": 0.02, "hole_barrier_eV": 0.5, "interface_energy_J_per_m2": 0.91, "rough_electron_barriers_at_the_semiconductors_upper_and_lower_faces_from_the_field_in_its_middle_eV": [0.1, -0.07], "depth_of_the_deepest_atom_whose_bonding_differs_from_the_bulks_angstrom": 4.6, "k_mesh": [4, 2, 1], "largest_force_eV_per_angstrom": 0.057, "relaxation_settled": true, "thickest_mixed_layer_angstrom": 1.3, "contact_atoms": 67, "contact_atoms_over_3.6_angstrom_from_the_semiconductors": 48, "structure_from_the_learned_potential": {"lattice_angstrom": [[4.154, 4.154, 0.0], [-8.308, 8.308, 0.0], [0.367, -2.928, 42.41]], "species": ["Sn", "Sn", "Sn", "Sn", "Sn", "Sn", "Pd", "Pd", "Pd", "Pd", "Pd", "Pd", "As", "As", "In", "In", "Pd", "Ga", "Ga", "Ga", "Ga", "As", "As", "As", "As", "As", "In", "In", "In", "In", "As", "As", "As", "As", "Ga", "Ga", "Ga", "Ga", "As", "As", "As", "As", "In", "In", "In", "In", "As", "As", "As", "As", "Ga", "Ga", "Ga", "Ga", "As", "As", "As", "As", "In", "In", "In", "In", "As", "As", "As", "As", "Ga", "Ga", "Ga", "Ga", "As", "As", "As", "As", "In", "In", "In", "In", "Pd", "Pd", "Pd", "Pd", "Pd", "Pd", "Sn", "Sn", "Sn", "Sn", "Sn", "Sn", "Pd", "Pd", "Pd", "Pd", "Pd", "Pd", "Sn", "Sn", "Sn", "Sn", "Sn", "Sn", "Pd", "Pd", "Pd", "Pd", "Pd", "Pd", "Sn", "Sn", "Sn", "Sn", "Sn", "Sn", "Pd", "Pd", "Pd", "Pd", "Pd", "Pd", "Sn", "Sn", "Sn", "Sn", "Sn", "Sn", "Pd", "Pd", "Pd", "Pd", "Pd", "Pd"], "cartesian_positions_angstrom": [[-2.874, 4.667, -12.929], [0.007, 1.954, -12.775], [-5.554, 7.431, -12.706], [-1.666, 8.516, -11.656], [-4.441, 11.45, -11.544], [1.246, 5.884, -11.636], [1.174, 3.329, -10.887], [-1.336, 5.813, -11.192], [-4.234, 8.852, -10.925], [-2.107, 10.773, -10.196], [0.576, 8.158, -10.32], [3.369, 5.334, -10.048], [-0.972, 3.665, -9.537], [-4.084, 6.316, -8.736], [-6.487, 9.379, -9.461], [-1.379, 6.651, -8.71], [1.284, 6.467, -8.245], [0.132, 8.521, -7.226], [-4.18, 8.188, -7.056], [-0.262, -0.021, -7.764], [-0.001, 4.475, -7.336], [-3.98, 10.082, -8.583], [-2.001, 8.296, -5.888], [-6.406, 8.313, -5.999], [2.072, 4.166, -6.038], [-1.991, 4.166, -5.892], [-2.077, 6.231, -4.323], [-6.231, 6.231, -4.323], [2.077, 2.077, -4.323], [2.077, 6.231, -4.323], [0.0, 6.231, -2.726], [-4.154, 6.231, -2.726], [-4.154, 10.385, -2.726], [0.0, 2.077, -2.726], [0.0, 8.308, -1.363], [-4.154, 8.308, -1.363], [0.0, 0.0, -1.363], [0.0, 4.154, -1.363], [-2.077, 8.308, 0.0], [-6.231, 8.308, 0.0], [2.077, 4.154, 0.0], [-2.077, 4.154, 0.0], [-2.077, 6.231, 1.597], [-6.231, 6.231, 1.597], [2.077, 2.077, 1.597], [2.077, 6.231, 1.597], [0.0, 6.231, 3.195], [-4.154, 6.231, 3.195], [-4.154, 10.385, 3.195], [0.0, 2.077, 3.195], [0.0, 8.308, 4.557], [-4.154, 8.308, 4.557], [0.0, 0.0, 4.557], [0.0, 4.154, 4.557], [-2.073, 8.276, 5.929], [-6.231, 8.322, 5.923], [2.072, 4.147, 5.927], [-2.076, 4.159, 5.925], [-6.21, 6.223, 7.477], [2.072, 6.234, 7.506], [2.025, 2.08, 7.545], [-2.062, 6.211, 7.562], [-4.14, 10.414, 9.048], [-4.165, 6.167, 9.127], [-0.063, 2.121, 9.163], [0.04, 6.189, 9.168], [-4.139, 8.322, 10.349], [4.072, 4.154, 10.455], [-4.078, 4.087, 10.545], [0.031, 4.168, 10.624], [-6.234, 8.513, 11.655], [-2.122, 8.132, 11.803], [2.106, 3.824, 12.009], [-2.07, 4.39, 12.074], [-6.148, 6.3, 12.927], [-1.691, 2.017, 13.127], [-2.928, 6.714, 13.962], [-5.901, 9.616, 14.054], [2.106, 3.918, 14.67], [-0.337, 6.204, 14.725], [-3.314, 9.288, 14.936], [-2.388, 4.163, 14.736], [0.041, 1.879, 15.295], [-5.273, 7.1, 15.346], [-3.8, 11.737, 15.892], [-0.775, 8.609, 15.89], [1.732, 6.042, 16.287], [-1.483, 5.403, 17.027], [1.513, 2.995, 17.21], [-4.056, 8.429, 17.336], [-3.978, 5.856, 18.03], [-6.724, 8.631, 18.031], [-1.003, 3.003, 18.191], [-1.671, 7.718, 18.498], [-4.615, 10.679, 18.676], [0.786, 5.267, 18.712], [-6.19, 6.288, 19.412], [-0.667, 0.756, 19.527], [-3.315, 3.677, 19.493], [-3.082, 6.688, 20.558], [-5.922, 9.366, 20.604], [-0.32, 3.86, 20.708], [-3.329, 9.277, 21.414], [2.286, 3.639, 21.488], [-0.496, 6.479, 21.38], [-5.325, 7.132, 22.055], [0.182, 1.611, 22.138], [-2.611, 4.442, 22.085], [-1.076, 8.692, 22.841], [-3.774, 11.471, 22.901], [1.72, 5.948, 22.847], [-4.062, 8.46, 24.0], [1.498, 2.903, 24.063], [-1.289, 5.703, 24.004], [-3.922, 5.85, 24.748], [-6.647, 8.596, 24.818], [-1.134, 3.083, 24.77], [-1.839, 7.919, 25.469], [-4.572, 10.674, 25.515], [0.94, 5.162, 25.464], [-6.118, 6.366, 26.28], [-0.587, 0.85, 26.224], [-3.367, 3.632, 26.208], [-3.163, 6.62, 27.378], [-5.86, 9.346, 27.422], [-0.34, 3.862, 27.398], [-3.242, 9.222, 28.212], [2.302, 3.662, 28.128], [-0.569, 6.506, 28.088], [-5.317, 7.145, 28.922], [0.206, 1.622, 28.8], [-2.594, 4.381, 28.819]]}, "structure_relaxed_in_r2scan": {"lattice_angstrom": [[4.154, 4.154, 0.0], [-8.308, 8.308, 0.0], [0.328, -2.923, 42.415]], "species": ["Sn", "Sn", "Sn", "Sn", "Sn", "Sn", "Pd", "Pd", "Pd", "Pd", "Pd", "Pd", "As", "As", "In", "In", "Pd", "Ga", "Ga", "Ga", "Ga", "As", "As", "As", "As", "As", "In", "In", "In", "In", "As", "As", "As", "As", "Ga", "Ga", "Ga", "Ga", "As", "As", "As", "As", "In", "In", "In", "In", "As", "As", "As", "As", "Ga", "Ga", "Ga", "Ga", "As", "As", "As", "As", "In", "In", "In", "In", "As", "As", "As", "As", "Ga", "Ga", "Ga", "Ga", "As", "As", "As", "As", "In", "In", "In", "In", "Pd", "Pd", "Pd", "Pd", "Pd", "Pd", "Sn", "Sn", "Sn", "Sn", "Sn", "Sn", "Pd", "Pd", "Pd", "Pd", "Pd", "Pd", "Sn", "Sn", "Sn", "Sn", "Sn", "Sn", "Pd", "Pd", "Pd", "Pd", "Pd", "Pd", "Sn", "Sn", "Sn", "Sn", "Sn", "Sn", "Pd", "Pd", "Pd", "Pd", "Pd", "Pd", "Sn", "Sn", "Sn", "Sn", "Sn", "Sn", "Pd", "Pd", "Pd", "Pd", "Pd", "Pd"], "cartesian_positions_angstrom": [[-2.86, 4.659, -12.948], [0.068, 1.98, -12.76], [-5.514, 7.469, -12.706], [-1.639, 8.564, -11.707], [-4.417, 11.486, -11.565], [1.241, 5.861, -11.628], [1.24, 3.327, -10.856], [-1.369, 5.906, -11.248], [-4.208, 8.887, -10.902], [-2.076, 10.785, -10.198], [0.597, 8.153, -10.342], [3.39, 5.372, -10.041], [-0.964, 3.706, -9.574], [-4.1, 6.327, -8.695], [-6.466, 9.363, -9.474], [-1.386, 6.643, -8.755], [1.279, 6.465, -8.248], [0.111, 8.502, -7.23], [-4.206, 8.208, -7.041], [-0.292, -0.02, -7.79], [-0.023, 4.47, -7.342], [-3.958, 10.095, -8.555], [-2.015, 8.297, -5.88], [-6.424, 8.304, -5.977], [2.053, 4.165, -6.038], [-2.002, 4.151, -5.888], [-2.077, 6.231, -4.323], [-6.231, 6.231, -4.323], [2.077, 2.077, -4.323], [2.077, 6.231, -4.323], [0.0, 6.231, -2.726], [-4.154, 6.231, -2.726], [-4.154, 10.385, -2.726], [0.0, 2.077, -2.726], [0.0, 8.308, -1.363], [-4.154, 8.308, -1.363], [0.0, 0.0, -1.363], [0.0, 4.154, -1.363], [-2.077, 8.308, 0.0], [-6.231, 8.308, 0.0], [2.077, 4.154, 0.0], [-2.077, 4.154, 0.0], [-2.077, 6.231, 1.597], [-6.231, 6.231, 1.597], [2.077, 2.077, 1.597], [2.077, 6.231, 1.597], [0.0, 6.231, 3.195], [-4.154, 6.231, 3.195], [-4.154, 10.385, 3.195], [0.0, 2.077, 3.195], [0.0, 8.308, 4.557], [-4.154, 8.308, 4.557], [0.0, 0.0, 4.557], [0.0, 4.154, 4.557], [-2.075, 8.276, 5.918], [-6.23, 8.324, 5.914], [2.072, 4.151, 5.916], [-2.077, 4.162, 5.914], [-6.211, 6.222, 7.469], [2.066, 6.237, 7.503], [2.029, 2.085, 7.534], [-2.054, 6.212, 7.555], [-4.141, 10.43, 9.034], [-4.162, 6.163, 9.103], [-0.055, 2.135, 9.138], [0.036, 6.19, 9.158], [-4.126, 8.322, 10.316], [4.066, 4.18, 10.436], [-4.076, 4.089, 10.538], [0.025, 4.172, 10.63], [-6.226, 8.465, 11.612], [-2.121, 8.115, 11.745], [2.117, 3.849, 11.969], [-2.077, 4.356, 12.049], [-6.15, 6.261, 12.93], [-1.595, 2.007, 13.136], [-2.918, 6.722, 13.953], [-5.918, 9.646, 13.974], [2.14, 3.904, 14.689], [-0.363, 6.282, 14.766], [-3.334, 9.298, 14.967], [-2.364, 4.181, 14.738], [0.071, 1.858, 15.282], [-5.295, 7.145, 15.297], [-3.801, 11.718, 15.969], [-0.776, 8.653, 15.934], [1.747, 6.035, 16.266], [-1.469, 5.396, 17.034], [1.485, 2.96, 17.217], [-4.077, 8.383, 17.36], [-3.954, 5.824, 18.087], [-6.702, 8.615, 18.085], [-1.028, 3.007, 18.188], [-1.686, 7.737, 18.473], [-4.589, 10.683, 18.621], [0.854, 5.198, 18.707], [-6.176, 6.289, 19.489], [-0.633, 0.753, 19.585], [-3.331, 3.635, 19.524], [-3.081, 6.685, 20.565], [-5.884, 9.408, 20.623], [-0.338, 3.832, 20.696], [-3.31, 9.241, 21.479], [2.242, 3.678, 21.53], [-0.49, 6.442, 21.397], [-5.33, 7.141, 22.07], [0.202, 1.593, 22.143], [-2.615, 4.428, 22.077], [-1.059, 8.68, 22.854], [-3.79, 11.456, 22.929], [1.724, 5.96, 22.886], [-4.083, 8.47, 24.03], [1.477, 2.913, 24.074], [-1.293, 5.694, 23.987], [-3.914, 5.855, 24.763], [-6.668, 8.611, 24.837], [-1.139, 3.09, 24.797], [-1.827, 7.92, 25.441], [-4.594, 10.693, 25.516], [0.935, 5.185, 25.444], [-6.132, 6.367, 26.277], [-0.607, 0.85, 26.254], [-3.373, 3.635, 26.22], [-3.164, 6.638, 27.357], [-5.882, 9.361, 27.412], [-0.332, 3.886, 27.369], [-3.26, 9.24, 28.222], [2.308, 3.648, 28.184], [-0.586, 6.514, 28.097], [-5.322, 7.163, 28.888], [0.171, 1.663, 28.794], [-2.596, 4.372, 28.794]]}}], "notes_on_the_results": {"notes": ["at electron barriers under 0.17 eV the Fermi level is inside r²SCAN's own conduction band, whose electrons may hold the barrier up", "in 1 of its 3 cells the two crystals have mixed, so the interface isn't abrupt: the barrier there is that of the mixed layer found, and not of the contact's own crystal and face, and the interface energy includes the heat of that reaction, as far as this thin cell and short search let it go", "the search could add or remove atoms at the chemical potentials given, as if from a reservoir, and the interface energy includes what that gained; had the two crystals been their only source, with pure elements left over or the alloy's proportions shifted, the same cells would give 1.21 J/m², or less if those elements reacted in turn", "along (001) this ordered alloy is a stack of pure planes, and the search tried only three of each face's four endings, so which parent compound's layer meets the contact, and a surplus of up to a plane, may come from that limit or from only a slight preference", "the calculated gap is 0.2 to 0.4 eV narrower than the measured one"]}, "run_times": ["structure search with the learned potential PET-MAD, 3 runs (122 to 196 atoms): 841 to 925 s each on 16 vCPUs (AMD EPYC).", "r²SCAN relaxation in our DFT code (196 atoms): 525 s on 60 vCPUs (AMD EPYC).", "r²SCAN single point in our DFT code (196 atoms): 1,341 s on 60 vCPUs (Intel Xeon).", "r²SCAN relaxation in our DFT code, 2 runs (122 to 132 atoms): 219 to 245 s each on 16 vCPUs (Intel Xeon).", "r²SCAN single point in our DFT code, 2 runs (122 to 132 atoms): 280 to 306 s each on 16 vCPUs (AMD EPYC, Intel Xeon)."]}